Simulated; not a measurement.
{"formula": "YCuSnSe2S", "space_group": "Cmcm", "property": "orbital make-up of the electronic states", "method": {"name": "r²SCAN, with Löwdin's projections of the states", "program": "our DFT code", "known_error": "In our tests on 61 crystals, our DFT code and VASP agreed within 0.05 eV on a centre and 1 point on a share nine times in ten, but another choice of orbitals often changes a share by 10 to 60% of itself, and typically moves a centre by 0.1 eV, or by 0.3 for an early metal's d and 0.7 for a metal's p."}, "notes": ["Our DFT code projects the states on free atoms' orbitals, made orthogonal by Löwdin's method, and our own script averages over energy, so counts and shares are approximate.", "A shell's centre is the mean energy of the middle 80% of its filled states, over all its element's atoms, and its marks are the means around their 10% and 90% points. Its count includes its share of the bonds, so a formally empty shell has one too.", "Energies are from the valence-band top, and states are counted down to −12 eV, or −17 for Y 4d, Sn 5s, Sn 5p, Se 4p and S 3p. A shell may have gaps between its marks, so its centre is a mean and needn't be a level. Weight in a distant band can pull a mark far out, and the centre too.", "The shares of the highest filled and the lowest empty state are means over any states that are degenerate with them. Those within 0.3 eV can differ, since a flatter band nearby can outweigh that state.", "The rest of the states lies in shells that aren't named, such as most elements' outer s, or in no orbital, as between the atoms. Most metals' empty p shells aren't projected on, so their neighbours' counts and shares take in part of that weight.", "The d shell of Y is wide enough to take in part of the neighbours' states, so its weight in the filled states can be too high.", "These states are calculated without spin–orbit coupling, which would split Se 4p and Sn 5p.", "The remaining notes are on the crystal's structure and ground state.", "r²SCAN puts Cu's and Ag's filled d levels too high, so such a compound's gap is typically 0.6 to 1.1 eV too narrow, and can close."], "values": {"filled_shells": {"Y 4d": {"electrons_per_atom": 1.9, "centre_eV": null, "lower_mark_eV": null, "upper_mark_eV": -1.0}, "Cu 3d": {"electrons_per_atom": 9.7, "centre_eV": -2.04, "lower_mark_eV": -3.5, "upper_mark_eV": -0.8}, "Sn 5s": {"electrons_per_atom": 1.9, "centre_eV": -5.94, "lower_mark_eV": -7.9, "upper_mark_eV": -1.5}, "Sn 5p": {"electrons_per_atom": 1.5, "centre_eV": null, "lower_mark_eV": null, "upper_mark_eV": -1.5}, "Se 4p": {"electrons_per_atom": 4.7, "centre_eV": -2.75, "lower_mark_eV": -4.9, "upper_mark_eV": -0.8}, "S 3p": {"electrons_per_atom": 4.8, "centre_eV": -3.41, "lower_mark_eV": -5.3, "upper_mark_eV": -0.8}}, "shares_within_0.3_eV_of_the_valence_band_top_percent": {"Cu 3d": 30, "Se 4p": 30, "S 3p": 25, "Sn 5s": 7, "Y 4d": 4, "Sn 5p": 1, "the rest": 3}, "shares_within_0.3_eV_of_the_conduction_band_bottom_percent": {"Sn 5p": 40, "Y 4d": 34, "Se 4p": 9, "Cu 3d": 2, "S 3p": 1, "the rest": 12}, "shares_of_the_highest_filled_state_percent": {"Cu 3d": 30, "S 3p": 28, "Se 4p": 25, "Sn 5s": 13, "Sn 5p": 1, "the rest": 3}, "shares_of_the_lowest_empty_state_percent": {"Sn 5p": 47, "Y 4d": 29, "Se 4p": 7, "Cu 3d": 2, "S 3p": 1, "the rest": 13}}, "structure": {"cell": {"a": 3.982, "b": 13.291, "c": 10.252}, "sites": [["Y", "4a", 0, 0, 0], ["Cu", "4c", 0, 0.4762, 0.25], ["Sn", "4c", 0, 0.7471, 0.25], ["Se", "8f", 0, 0.3556, 0.0689], ["S", "4c", 0, 0.0743, 0.25]], "relaxed_in": "r²SCAN", "starting_structure": "a calculated one from the Open Quantum Materials Database"}, "ground_state": {"method": "r²SCAN", "program": "our DFT code", "energy_above_hull_meV_per_atom": 67, "magnetic_order": "none"}, "notes_on_the_results": {"notes": ["Part of Y 4d lies far down, among the s bands, which pull its lower mark down to −11.9 eV, and can pull its centre too, which comes out at −3.75 eV, so neither is given as a value.", "Part of Sn 5p lies far down, among the s bands, which pull its lower mark down to −12.4 eV, and can pull its centre too, which comes out at −4.51 eV, so neither is given as a value."]}, "run_times": {"this_property": ["Our DFT code, r²SCAN single point with density of states (12 atoms, 147 k-points, 1,350-point k-mesh for the density of states): 33 s on 16 vCPUs (AMD EPYC)."]}}